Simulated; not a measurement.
{"formula": "Mg30FeSnO32", "space_group": "P4/mmm", "property": "Bader charges", "method": {"name": "r²SCAN+U (U = 2.5 eV on Fe), with Bader's analysis of the density", "program": "our DFT code", "known_error": "In our tests on over 100 crystals, our DFT code's and VASP's mean charges of an element differed by 0.01 e in the median, and by about 0.3 e at most, in perchlorates, where our DFT code's match a calculation with all the electrons."}, "notes": ["Sites are numbered by element in the order of the structure's list, and are given only where an element's atoms differ by 0.05 e or more.", "A Bader charge is not an oxidation state: in a salt it's usually smaller, and in an alloy it also counts how the atoms share the space.", "Our own script averages the atoms' charges, and gives any maximum of the density on a bond between two like atoms of a non-metal or metalloid to those atoms.", "The values leave out spin–orbit coupling.", "The remaining notes are on the crystal's structure and ground state.", "In our tests on oxides, the gap in r²SCAN with a U missed measured ones by 0.5 eV on average, and was about as often too wide as too narrow.", "r²SCAN+U can choose the wrong magnetic order, or give one to a crystal that really has none."], "caution": "The crystal's structure or ground state is in some doubt; see the notes after the results.", "structure": {"cell": {"a": 8.515, "c": 8.487}, "sites": [["Mg", "1a", 0, 0, 0], ["Mg", "1b", 0, 0, 0.5], ["Mg", "2e", 0, 0.5, 0.5], ["Mg", "2f", 0, 0.5, 0], ["Mg", "4j", 0.25, 0.25, 0], ["Mg", "4k", 0.2455, 0.2455, 0.5], ["Mg", "8s", 0.2492, 0, 0.2492], ["Mg", "8t", 0.2438, 0.5, 0.2457], ["Fe", "1c", 0.5, 0.5, 0], ["Sn", "1d", 0.5, 0.5, 0.5], ["O", "2g", 0, 0, 0.2495], ["O", "2h", 0.5, 0.5, 0.2304], ["O", "4i", 0, 0.5, 0.2479], ["O", "4l", 0.2482, 0, 0], ["O", "4m", 0.2465, 0, 0.5], ["O", "4n", 0.2396, 0.5, 0], ["O", "4o", 0.2297, 0.5, 0.5], ["O", "8r", 0.2506, 0.2506, 0.2503]], "relaxed_in": "r²SCAN+U (U = 2.5 eV on Fe)", "starting_structure": "a calculated one from the Materials Project"}, "values": {"mean_charges_e": {"Mg": 1.74, "Fe": 1.37, "Sn": 1.38, "O": -1.72}, "charges_of_unlike_sites_e": {"O1": -1.74, "O2": -1.6, "O3": -1.74, "O4": -1.74, "O5": -1.74, "O6": -1.7, "O7": -1.68, "O8": -1.74}, "mean_basin_volumes_Å3": {"Mg": 4.5, "Fe": 9.0, "Sn": 14.8, "O": 14.2}}, "ground_state": {"method": "r²SCAN+U", "program": "our DFT code", "energy_above_hull_meV_per_atom": 65, "magnetic_order": "antiferromagnetic"}, "notes_on_the_results": {"notes": ["The remaining notes are on the crystal's structure and ground state.", "The lowest calculated mixture of competing phases rests on the fitted energy of Fe, with which that metal's compounds are usually off by 0.1 eV for each of its atoms, and seldom by over 0.3. Alloys and other metal-rich compounds of Fe are left out in r²SCAN+U, and one of them might lower the mixture."]}, "run_times": {"this_property": ["Our DFT code, r²SCAN+U single point with Bader charges (128 atoms, 3×3×3 k-mesh, spin-polarised): 3.0 min on 16 vCPUs (Intel Xeon)."]}}